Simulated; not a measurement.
{"step": "CH3CH2CH2CH3* → CH3CH2CH2CH2* + H*", "face": "CoSi₂(110)", "about": "Part of a network of reactions for the thermal atomic layer deposition of CoSi2 on itself. The slab was cut from the crystal at rev-vdW-DF2's lattice (a = 5.349 Å), and is 7.6 Å thick, with its lowest 60% of atoms held and Co and Si outermost. In rev-vdW-DF2 its surface energy is 16% above that of the lowest face that was tried, (111), at chemical potentials midway between those of the film's equilibria with its two neighbouring solids. In rev-vdW-DF2's tests of this slab with Cl, CO and an adatom, a finer k-mesh than the energies' moved an energy of adsorption by up to 0.03 eV (1.8%), a wider cell (where the site was the same) by 0.02 eV (1.3%), and more held layers by 0.03 eV (1.8%), where the percentages are of those energies' mean size.", "method": "Plane-wave PAW DFT in our DFT code. rev-vdW-DF2 made the structures and vibrations, from starts that learned potentials proposed, and r²SCAN+rVV10, optB88-vdW and RPBE are single points on those structures. optB88-vdW is close kin to rev-vdW-DF2, so their agreement shows little, and RPBE has no dispersion, so it binds large fragments too weakly. A star marks what is adsorbed. Each fragment is alone in its cell on a clean face, where a film that grows is crowded and rough. Energies are electronic, with no zero-point energy unless they say so. The slab is Co30Si60, with its lowest 54 atoms held, in a cell of 1.21 nm² by 25 Å, with a dipole correction. Its k-mesh is 2×2 shifted for structures and 3×3 shifted for energies, which are extrapolated from a Gaussian smearing of 0.2 eV. Each energy had a search for lower electronic states. rev-vdW-DF2's also tested for a magnet, and the other methods have spin only where it found one. Wavenumbers are with the slab held still, so by the reduced mass the stretch of a bond to one of its atoms is too low, by up to about half where that atom is much the lighter. Reactants and products are each at their lowest found, and apart, from runs that aren't among those timed here. Free molecules and solids were relaxed in rev-vdW-DF2 too, in cells and meshes of their own, and each method has one cutoff for them and the slab. Atoms count as bonded within 1.22 times the sum of their covalent radii plus 0.1 Å, and hollows of different stacking aren't told apart.", "search": "The learned potential PET-MAD began 18 scans and 40 guesses with the bonds half made, and refined the lowest, which it also tried at 24 other places. Another learned potential climbed from 32 copies of the lowest tops. DFT tried 4 of the lowest paths, and a lower one may exist. Moves between sites and conformers are taken to be faster than the step. One calculator jumped between all these structures, which is the likely cause of any warning on its trajectory's energy.", "known_errors": ["Against 15 barriers of small molecules on Ru, Rh, Ir and NiAl, derived from measurements (three are those of functionals that match molecular beams, one of them RPBE), the mean absolute error was 0.41 eV (46% of the mean size) in rev-vdW-DF2, 0.50 (55%) in r²SCAN+rVV10, 0.35 (39%) in optB88-vdW and 0.16 (18%) in RPBE. On average rev-vdW-DF2 put the 7 from the gas 0.56 eV (77%) too low, the 5 splittings on the surface 0.29 eV (31%) too low and the 3 recombinations 0.28 eV (22%) too high. In rev-vdW-DF2, 29 differences between them of over 0.2 eV (0.87 on average) were 58% off, and 86% had the right sign. So rev-vdW-DF2 missed our pass mark (0.2 eV and 25%, with differences under 50% off and 85% right in sign). RPBE met it. Trends between faces are barely tested. No measured case had a halogen, a precursor or a large ligand, or was on Mo or a silicide.", "A random 162 steps were searched again on PET-MAD alone, about three times as hard and from another seed. In rev-vdW-DF2 its top was over 0.1 eV lower (about 14% of a typical barrier) in 24, and that much higher in 11. Only 10 of the lower ones were converged saddles that lead to the products, and those were at most 0.5 eV lower.", "As a test of the program alone, VASP made r²SCAN+rVV10 single points on the same structures for 1099 steps of smaller fragments without spin. Its barriers differed from our DFT code's by a mean 0.004 eV (0.6% of their mean size), and by at most 0.03."], "outcome": "The top is a saddle that was converged on DFT's forces, with a negative curvature along its mode. DFT relaxations from its two sides gave the structures before and after it. Those could stop at 0.05 eV/Å, so either may be a shelf and no true minimum.", "top_above_the_reactants_eV": {"rev-vdW-DF2": 1.0, "r²SCAN+rVV10": 1.03, "optB88-vdW": 1.06, "RPBE": 1.16, "range": "0.16 eV, 15% of their mean size (0.06 eV without RPBE)"}, "top_above_the_free_molecule_eV": {"rev-vdW-DF2": 0.55, "r²SCAN+rVV10": 0.52, "optB88-vdW": 0.52, "RPBE": 1.37, "range": "0.85 eV, 115% of their mean size (0.03 eV without RPBE)", "signs": "agree"}, "reaction_energy_eV": {"rev-vdW-DF2": 0.04, "r²SCAN+rVV10": -0.11, "optB88-vdW": 0.06, "RPBE": 0.32, "range": "0.43 eV, 325% of their mean size (0.17 eV without RPBE)", "signs": "differ"}, "rates": {"about": "By transition-state theory, at kT/h over the highest in free energy of the top and the two sides, with no tunnelling, diffusion or count of equivalent paths. Where two fragments meet, a constant is per site, and is to be multiplied by both coverages. The adsorbate's atoms vibrate harmonically on a rigid slab, with imaginary modes and those under 50 cm⁻¹ raised to that, which understates the entropy of what is loosely bound.", "°C": [200, 300, 400], "forward": {"rev-vdW-DF2_zero_point_change_to_the_top_eV": -0.11, "rev-vdW-DF2_prefactor_over_the_top_at_300_°C_per_s": "7.1e+11", "log10_rate_constant_per_s": {"rev-vdW-DF2": [2.4, 4.1, 5.2], "r²SCAN+rVV10": [2.1, 3.8, 5.0], "optB88-vdW": [1.7, 3.5, 4.8], "RPBE": [0.6, 2.6, 4.0], "range": [1.8, 1.5, 1.2], "range_without_RPBE": [0.7, 0.6, 0.4]}}, "backward": {"rev-vdW-DF2_zero_point_change_to_the_top_eV": -0.01, "rev-vdW-DF2_prefactor_over_the_top_at_300_°C_per_s": "2.3e+13", "log10_rate_constant_per_s": {"rev-vdW-DF2": [3.2, 5.0, 6.3], "r²SCAN+rVV10": [1.2, 3.4, 5.0], "optB88-vdW": [2.8, 4.7, 6.0], "RPBE": [4.4, 6.0, 7.2], "range": [3.2, 2.6, 2.2], "range_without_RPBE": [2.0, 1.6, 1.3]}}, "from_the_gas": {"about": "Of an ideal gas that is trapped at every collision, and then either leaves or takes this step, on 15 sites a nm².", "collisions_per_site_and_s_at_10_Pa": [11000.0, 9600.0, 8900.0], "log10_chance_per_collision": {"rev-vdW-DF2": [-8.9, -7.9, -7.2], "r²SCAN+rVV10": [-8.6, -7.7, -7.0], "optB88-vdW": [-8.6, -7.7, -7.0], "RPBE": [-17.7, -15.2, -13.4], "range": [9.1, 7.5, 6.4], "range_without_RPBE": [0.3, 0.2, 0.2]}}}, "in_rev-vdW-DF2": {"apart": {"CH3CH2CH2CH3*": "no bond to the slab", "CH3CH2CH2CH2*": "C to 1 Si", "H*": "H to 1 Co and 1 Si"}, "along_the_path": {"before": {"eV_against_the_top_on_the_structures_mesh": -0.95, "parting_C11–H12_Å": 1.12, "bonded": "no bond to the slab"}, "top": {"eV_against_the_top_on_the_structures_mesh": 0.0, "parting_C11–H12_Å": 1.71, "bonded": "C to 1 Co; H to 1 Co and 1 Si"}, "after": {"eV_against_the_top_on_the_structures_mesh": -0.21, "parting_C11–H12_Å": 2.45, "bonded": "C to 1 Co; H to 1 Co and 1 Si"}}, "at_the_top": {"bonds_to_the_slab_Å": {"C11–Co(s)": [2.17], "H12–Co(s)": [1.54], "H12–Si(s)": [1.88]}, "own_bonds_Å": {"C1–C5": 1.53, "C5–C8": 1.53, "C8–C11": 1.52}, "bader_charge_e": -0.28, "bader_charges_e": {"C1": 0.03, "C5": 0.05, "C8": 0.05, "C11": -0.16}, "work_function_eV": {"clean": 5.09, "with_it": 4.78}, "d_band_centre_of_the_bonded_atoms_when_clean_eV": -1.17, "largest_move_of_a_slab_atom_Å": 0.21, "wavenumbers_cm-1": "767i 14 53 95 108 124 206 252 264 363 437 587 701 742 841 861 982 996 1023 1052 1124 1160 1221 1272 1284 1337 1364 1408 1414 1429 1448 1451 1800 2876 2900 2907 2935 2937 2953 2993 3007 3020", "structure_Å": "C1 0.00 0.00 4.08; H2 0.30 -0.93 3.57; H3 0.42 -0.03 5.10; H4 -1.10 0.00 4.17; C5 0.50 1.22 3.31; H6 0.15 2.15 3.80; H7 0.04 1.22 2.31; C8 2.02 1.26 3.18; H9 2.46 1.32 4.19; H10 2.38 0.30 2.76; C11 2.56 2.43 2.37; H12 1.30 2.53 1.23; H13 3.66 2.47 2.41; H14 2.18 3.39 2.74; Co(s) 2.42 2.31 0.21; Si(s) 0.47 3.69 0.00"}}, "notes": ["In RPBE the reactant lies above the free molecule at this structure, so that method's rates here mean little.", "No barrier was sought between the gas and its adsorbed state."], "run_times": ["a search for a fragment's poses with the learned potential PET-MAD (104 atoms): 662 s on 16 vCPUs (AMD EPYC).", "a search for a step's saddles with the learned potential PET-MAD (104 atoms): 1,844 s on 16 vCPUs (Intel Xeon).", "rev-vdW-DF2 search for a saddle and its ends in our DFT code, with the learned potential PET-MAD choosing the steps, 2 runs (104 atoms): 976 to 1,412 s each on 16 vCPUs (Intel Xeon).", "rev-vdW-DF2 relaxation of a slab in our DFT code (90 atoms): 25 s on 16 vCPUs (AMD EPYC).", "rev-vdW-DF2 single point on a slab in our DFT code, with a search for lower electronic states, 3 runs (90 to 104 atoms): 59 to 470 s each on 16 vCPUs (AMD EPYC, Intel Xeon).", "r²SCAN+rVV10 single point on a slab in our DFT code, with a search for lower electronic states, 2 runs (90 to 104 atoms): 132 to 279 s each on 16 vCPUs (AMD EPYC).", "optB88-vdW single point on a slab in our DFT code, with a search for lower electronic states, 2 runs (90 to 104 atoms): 104 to 154 s each on 16 vCPUs (Intel Xeon).", "RPBE single point on a slab in our DFT code, with a search for lower electronic states, 2 runs (90 to 104 atoms): 38 to 41 s each on 16 vCPUs (AMD EPYC).", "searches for saddles and their ends with a learned potential, and not DFT (104 atoms): 31 s on one shared H100.", "rev-vdW-DF2 force constants of an adsorbate by finite differences in our DFT code, 3 runs (104 atoms): 354 to 1,009 s each on 16 vCPUs (Intel Xeon)."]}